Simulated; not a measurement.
{"formula": "Na2Cu(CO3)2·3H2O", "space_group": "P2_1/c", "property": "band gap", "method": {"name": "HSE06, without phonons or spin–orbit coupling", "program": "dft", "known_error": "In our tests on nine magnetic oxides of copper, HSE06's gap was always wider than the measured one, by 1.4 eV on average."}, "notes": ["The least direct gap is taken within one spin.", "Excitations within a partly filled d shell can absorb light far below this gap.", "Coordinates of k are in the reciprocal axes of the conventional cell.", "The remaining notes are on the crystal's structure and ground state.", "r²SCAN+rVV10 can choose the wrong magnetic order, or give one to a crystal that really has none."], "caution": "The crystal's structure or ground state is in some doubt; see the notes after the results.", "structure": {"cell": {"a": 9.615, "b": 6.049, "c": 16.148, "beta": 123.49}, "sites": [["Na", "4e", 0.0364, 0.2328, 0.2011], ["Na", "4e", 0.2951, 0.023, 0.9038], ["Cu", "4e", 0.3001, 0.5021, 0.178], ["H", "4e", 0.0222, 0.2405, 0.0141], ["H", "4e", 0.1463, 0.069, 0.0908], ["H", "4e", 0.276, 0.5505, 0.8906], ["H", "4e", 0.2919, 0.6097, 0.9888], ["H", "4e", 0.435, 0.0191, 0.1217], ["H", "4e", 0.4502, 0.2474, 0.5902], ["C", "4e", 0.0915, 0.7376, 0.1687], ["C", "4e", 0.442, 0.1498, 0.3255], ["O", "4e", 0.0173, 0.1418, 0.8353], ["O", "4e", 0.1149, 0.2244, 0.0839], ["O", "4e", 0.1438, 0.7431, 0.6093], ["O", "4e", 0.1656, 0.5789, 0.2333], ["O", "4e", 0.2359, 0.6555, 0.9197], ["O", "4e", 0.316, 0.1495, 0.3308], ["O", "4e", 0.4312, 0.5193, 0.1187], ["O", "4e", 0.4463, 0.0955, 0.0731], ["O", "4e", 0.4572, 0.2207, 0.7672]], "relaxed_in": "r²SCAN+rVV10", "starting_structure": "a measured one from the Crystallography Open Database"}, "values": {"band_gap_eV": 3.95, "gap_type": "between opposite spins", "valence_top_at": "zone-boundary point k = (0.5, 0, 0)", "conduction_bottom_at": "zone-boundary point k = (0.5, 0, 0)", "least_direct_gap_eV": 4.27, "least_direct_gap_at": "zone-boundary point k = (0.5, 0, 0)", "sizes_of_the_largest_moments_within_atomic_spheres_μB": {"Cu": 0.75}}, "ground_state": {"method": "r²SCAN+rVV10", "program": "dft", "energy_above_hull_meV_per_atom": 13, "band_gap_eV": 1.65, "magnetic_order": "ferromagnetic", "kind_of_order_is_decided_in_this_method": false}, "notes_on_the_results": {"notes": ["The valence top is in the majority spin, and the conduction bottom in the other.", "The remaining notes are on the crystal's structure and ground state.", "The magnetic order is undecided, since the lowest states are too close to rank with confidence."]}, "run_times": {"this_property": ["HSE06 single point with band energies (80 atoms, 12 k-points, bands at 6 k-points, spin-polarised): 79 s on 32 vCPUs (AMD EPYC)."]}}